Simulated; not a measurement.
{"material": "amorphous SiO₂/largely crystalline HfO₂ with an oxide layer of 50% Al and 50% P", "family": "dipole layers between amorphous silica and largely crystalline hafnia", "design": {"dopant": "P", "codopant": "Al", "share": 50}, "added_cations_1e14_per_cm2": {"Al": 3.63, "P": 3.63}, "method": "Learned potentials made this structure. NEP89 quenched the two films, and PET-MAD relaxed them, and then, with every mass set to 25 u, melted the middle of the stack at 5000 K, held it at 3200 K for 4.5 ps, cooled it to 1400 K in 9 ps and then to 100 K, and relaxed it. r²SCAN at 500 eV (PAW, Γ point, dipole correction) then relaxed it for up to 12 steps, towards 0.12 eV/Å. Atoms tagged 0 stayed where the potentials put them, and those tagged 2 moved as one body. The undoped stacks' and crystalline oxides' values were calculated beforehand in the DFT code, with the same PAW files. A threshold shift is the vacuum step of a blank, which is the same stack with a layer of HfO₂, less this stack's. In trials with P alone, no chain of bonds joined the silica to the hafnia in 3 of 16 cells. The shift of such a cell is that of two separate faces with the oxide between them, and not of a bonded gate stack.", "check_against_measurements": "This method missed its check: for six elements, differences between mean shifts were 0.32 V off, where 0.25 was allowed and predicting no change gives 0.44. That supports a large change's direction, and not its size. The other quantities are unchecked. Measured with Al alone, in other stacks: +40 mV for each 10¹⁴/cm² (Suarez-Segovia et al., IEEE Electron Device Letters), and +0.12 V for 0.56 nm of its oxide (Zheng et al., IEEE Transactions on Electron Devices, 2022). No measured shift was compared for P.", "limits": "There is no silicon channel, gate metal or fixed charge, and the layer was put at the interface by hand. The potentials have no explicit long-range electrostatics. PET-MAD's energies favour large dipoles more than r²SCAN's do, so it probably exaggerates differences between layers. The slab's free faces can set its gap. The melt's height is fixed by an assumed volume for each oxide, which the added thickness mostly repeats.", "note": "This is one small glass. Its step scatters from glass to glass by 0.6 to 1.2 V, depending on the layer, so only the mean of many is a prediction. A state's shares are as the DFT code divides it among the atoms, and another division would give other shares.", "zero_of_the_shifts": "The blank only adds HfO₂ to HfO₂, which should shift nothing, yet its vacuum step lies 0.26 ± 0.05 V from that of the stack with no layer, for an unknown cause. So the zero of these shifts is unsure by about that much, and those from the blank were mostly more negative than the measured ones. This layer's mean shift is negative from the blank and positive from the stack with no layer, so the calculation doesn't show which way it moves a threshold.", "threshold_shift_of_all_cells_V": {"mean": -0.025, "standard_error": 0.11, "cells": 124, "mean_from_the_stack_with_no_layer": 0.246}, "r2SCAN": {"vacuum_step_hafnia_less_silica_eV": -2.531, "slab_gap_eV": 2.459, "highest_filled_state_shares": {"O": 0.96, "Si": 0.04, "Hf": 0.0, "Al": 0.0, "P": 0.0}, "lowest_empty_state_shares": {"O": 0.42, "Si": 0.0, "Hf": 0.55, "Al": 0.02, "P": 0.01}, "threshold_shift_V": 0.982, "largest_force_left_eV_per_angstrom": 0.687, "dopants": {"Al": {"effective_coordination_number": 4.26, "oxygen_bond_angstrom": 1.79, "share_of_its_oxygens_on_Si": 0.21, "share_of_its_oxygens_on_Hf": 0.57}, "P": {"effective_coordination_number": 3.96, "oxygen_bond_angstrom": 1.538, "share_of_its_oxygens_on_Si": 0.13, "share_of_its_oxygens_on_Hf": 0.53}}, "Si_O_Si_bridges": 43, "oxygens_on_one_Si": 11, "O_O_bonds": 0}, "structure_from_the_learned_potentials": {"cell_angstrom": [10.5, 10.5, 30.0], "elements": "O O Si O O O O O O O Si O O O Si Si O O Si Si O O Si Si O O Si O Si Si O Si Si Si Si Si O Si Si O Si O Si O O O O O Si O O O O O O Si O O O O O O O Si O O Si O O O O O Hf O O Hf O O O O O Hf Hf Hf O Hf O O O O Hf O O O Hf O O Hf Hf O O O O O O O Hf O O O Hf Hf Hf O O O O O O O O Hf O O O Hf Hf Hf O Hf O Hf O O Hf O O O O Hf Hf Hf O O O O O Al Al O P P O Al P O O Al P O O O O O O O O O", "tags": "010111010010110100001001011111000111000000000101000011110111110111111000211212212211112222212211112211211212211121122121221121121222211211221221111111111111111111111111", "positions_angstrom": [[8.918, 8.432, 8.662], [3.813, 10.382, 12.684], [9.775, 1.052, 7.428], [7.886, 10.359, 10.404], [7.68, 8.829, 13.634], [5.562, 0.907, 11.266], [4.837, 8.443, 8.26], [9.11, 9.118, 15.764], [6.283, 1.078, 8.876], [0.777, 1.049, 6.841], [7.096, 8.163, 12.184], [5.702, 6.305, 5.832], [10.467, 9.756, 10.575], [4.935, 6.667, 10.282], [7.134, 6.383, 6.704], [1.878, 7.83, 15.233], [3.78, 4.45, 5.577], [2.109, 9.531, 5.716], [1.842, 8.138, 6.558], [5.511, 2.351, 8.23], [5.664, 6.259, 16.74], [2.535, 3.349, 7.53], [4.111, 5.93, 6.228], [8.047, 3.971, 10.686], [6.579, 3.515, 8.008], [2.98, 8.516, 14.345], [0.411, 0.954, 10.438], [4.758, 4.7, 12.029], [9.943, 6.374, 15.442], [9.01, 9.201, 10.134], [4.159, 5.885, 7.851], [8.142, 3.76, 7.73], [2.794, 3.078, 9.1], [1.807, 1.868, 12.879], [3.206, 4.243, 11.866], [9.644, 2.833, 12.588], [8.94, 2.442, 7.129], [2.239, 0.499, 6.414], [9.228, 8.556, 7.072], [8.087, 7.658, 6.302], [5.133, 6.892, 8.695], [8.111, 5.044, 6.704], [3.501, 2.99, 6.266], [4.367, 2.756, 9.299], [4.866, 2.257, 6.756], [1.487, 0.78, 11.781], [2.849, 6.98, 5.909], [6.937, 5.103, 10.677], [3.508, 9.333, 8.59], [3.264, 0.193, 7.696], [6.653, 6.576, 8.246], [2.259, 8.384, 8.126], [8.368, 8.084, 11.206], [2.516, 5.185, 13.026], [3.156, 2.768, 12.619], [4.68, 10.086, 11.383], [0.204, 7.961, 6.614], [2.66, 4.249, 10.336], [7.349, 2.537, 10.855], [6.445, 6.722, 12.563], [5.794, 8.945, 11.68], [1.994, 1.205, 14.421], [8.663, 4.085, 9.24], [6.882, 1.091, 10.373], [3.691, 9.732, 10.146], [9.107, 4.208, 11.881], [5.736, 5.805, 11.41], [1.68, 1.968, 9.618], [9.78, 1.767, 11.391], [9.102, 10.183, 6.819], [2.8, 1.732, 5.484], [9.939, 0.973, 9.048], [10.288, 7.764, 24.09], [7.802, 0.186, 17.223], [8.373, 10.098, 20.727], [6.787, 2.516, 24.092], [1.213, 4.96, 18.678], [1.54, 3.809, 24.464], [3.287, 1.04, 22.703], [6.686, 6.42, 19.318], [10.286, 9.015, 22.506], [3.288, 2.514, 24.09], [2.908, 4.749, 14.894], [7.01, 8.027, 20.644], [0.502, 7.299, 14.554], [6.852, 4.524, 19.817], [8.538, 1.37, 24.516], [3.287, 6.291, 22.704], [6.789, 6.29, 22.704], [8.536, 9.059, 24.464], [8.538, 5.178, 22.992], [4.588, 9.074, 17.167], [10.288, 6.293, 22.7], [1.536, 1.368, 24.514], [1.184, 1.88, 16.392], [8.602, 2.856, 16.737], [3.639, 5.864, 18.556], [10.236, 5.592, 20.078], [3.288, 7.765, 24.091], [5.037, 1.368, 24.516], [5.314, 0.395, 15.26], [8.454, 4.979, 20.921], [10.287, 1.042, 22.704], [3.364, 2.91, 18.927], [9.074, 4.431, 18.64], [5.038, 6.618, 24.516], [5.004, 7.359, 18.353], [6.787, 9.014, 22.508], [10.287, 3.766, 22.51], [8.052, 2.286, 19.176], [3.472, 9.305, 20.473], [3.605, 10.399, 14.539], [6.789, 7.763, 24.091], [0.589, 7.387, 19.519], [8.917, 7.459, 20.579], [5.033, 3.809, 24.465], [8.534, 3.81, 24.466], [3.143, 0.15, 19.043], [6.788, 1.041, 22.704], [1.472, 9.827, 20.853], [8.54, 6.618, 24.516], [5.037, 10.428, 22.991], [5.064, 4.723, 20.715], [6.69, 9.052, 18.942], [3.287, 3.765, 22.506], [3.15, 4.504, 19.961], [6.853, 0.457, 19.528], [1.536, 10.429, 22.989], [4.568, 4.188, 15.872], [5.037, 5.179, 22.992], [5.037, 9.059, 24.464], [8.536, 10.43, 22.991], [6.787, 3.764, 22.508], [2.947, 8.199, 18.792], [1.678, 6.68, 17.938], [1.536, 9.059, 24.462], [4.9, 7.822, 20.422], [0.021, 2.355, 18.169], [3.288, 9.013, 22.507], [10.288, 2.514, 24.092], [10.19, 9.048, 20.299], [1.537, 5.179, 22.992], [1.536, 6.618, 24.516], [9.842, 9.662, 18.235], [6.166, 4.087, 17.874], [8.702, 2.568, 13.879], [6.957, 4.508, 15.476], [3.909, 1.476, 18.227], [2.934, 9.582, 17.608], [8.397, 6.94, 15.094], [7.89, 8.374, 15.079], [9.223, 10.181, 16.945], [5.238, 0.014, 20.771], [8.486, 3.693, 15.169], [9.1, 2.961, 18.168], [6.708, 8.644, 15.938], [10.397, 6.656, 16.95], [5.99, 10.175, 16.678], [5.873, 4.757, 16.508], [5.573, 0.978, 18.016], [2.87, 0.847, 16.8], [1.489, 5.138, 20.981], [1.722, 8.762, 16.584], [9.781, 4.855, 15.05], [0.664, 2.984, 13.161], [1.676, 3.631, 15.834], [10.132, 0.642, 16.205], [2.535, 6.437, 15.91]]}, "structure_after_r2SCAN": {"cell_angstrom": [10.5, 10.5, 30.0], "elements": "O O Si O O O O O O O Si O O O Si Si O O Si Si O O Si Si O O Si O Si Si O Si Si Si Si Si O Si Si O Si O Si O O O O O Si O O O O O O Si O O O O O O O Si O O Si O O O O O Hf O O Hf O O O O O Hf Hf Hf O Hf O O O O Hf O O O Hf O O Hf Hf O O O O O O O Hf O O O Hf Hf Hf O O O O O O O O Hf O O O Hf Hf Hf O Hf O Hf O O Hf O O O O Hf Hf Hf O O O O O Al Al O P P O Al P O O Al P O O O O O O O O O", "tags": "010111010010110100001001011111000111000000000101000011110111110111111000211212212211112222212211112211211212211121122121221121121222211211221221111111111111111111111111", "positions_angstrom": [[8.918, 8.432, 8.662], [3.864, 9.961, 12.736], [9.775, 1.052, 7.428], [7.894, 10.288, 10.402], [7.548, 8.594, 13.64], [5.544, 0.791, 11.301], [4.837, 8.443, 8.26], [8.8, 8.529, 15.78], [6.283, 1.078, 8.876], [0.777, 1.049, 6.841], [7.113, 8.031, 12.098], [5.702, 6.305, 5.832], [10.511, 9.709, 10.52], [4.912, 6.611, 10.262], [7.134, 6.383, 6.704], [1.425, 7.104, 15.071], [3.78, 4.45, 5.577], [2.109, 9.531, 5.716], [1.842, 8.138, 6.558], [5.511, 2.351, 8.23], [5.14, 5.413, 16.5], [2.535, 3.349, 7.53], [4.111, 5.93, 6.228], [8.025, 3.86, 10.681], [6.579, 3.515, 8.008], [2.396, 8.111, 14.346], [0.474, 0.893, 10.366], [4.557, 4.78, 12.075], [9.421, 5.747, 15.278], [9.04, 9.158, 10.132], [4.159, 5.885, 7.851], [8.142, 3.76, 7.73], [2.794, 3.078, 9.1], [1.809, 1.691, 12.832], [3.027, 4.311, 11.863], [9.581, 2.644, 12.6], [8.94, 2.442, 7.129], [2.239, 0.499, 6.414], [9.228, 8.556, 7.072], [8.087, 7.658, 6.302], [5.133, 6.892, 8.695], [8.111, 5.044, 6.704], [3.501, 2.99, 6.266], [4.367, 2.756, 9.299], [4.866, 2.257, 6.756], [1.591, 0.643, 11.701], [2.849, 6.98, 5.909], [6.786, 4.855, 10.691], [3.508, 9.333, 8.59], [3.264, 0.193, 7.696], [6.653, 6.576, 8.246], [2.259, 8.384, 8.126], [8.454, 8.018, 11.218], [2.18, 5.105, 12.99], [3.031, 2.804, 12.654], [4.693, 9.936, 11.383], [0.204, 7.961, 6.614], [2.585, 4.24, 10.309], [7.415, 2.393, 10.859], [6.457, 6.6, 12.47], [5.865, 8.818, 11.499], [2.119, 1.147, 14.357], [8.663, 4.085, 9.24], [6.857, 0.99, 10.376], [3.67, 9.697, 10.15], [9.033, 4.048, 11.949], [5.655, 5.702, 11.378], [1.722, 1.918, 9.603], [9.926, 1.716, 11.362], [9.102, 10.183, 6.819], [2.8, 1.732, 5.484], [9.939, 0.973, 9.048], [9.742, 6.624, 23.939], [7.507, -0.514, 17.333], [7.84, 9.088, 20.625], [6.241, 1.377, 23.941], [0.602, 4.08, 18.492], [0.994, 2.67, 24.313], [2.741, -0.099, 22.552], [6.11, 5.505, 19.109], [9.74, 7.876, 22.355], [2.741, 1.375, 23.939], [2.168, 3.851, 14.606], [6.47, 7.09, 20.4], [0.012, 6.629, 14.414], [6.268, 3.587, 19.56], [7.992, 0.231, 24.366], [2.741, 5.152, 22.554], [6.242, 5.151, 22.553], [7.99, 7.92, 24.313], [7.992, 4.039, 22.84], [4.126, 8.217, 17.082], [9.742, 5.154, 22.55], [0.99, 0.229, 24.364], [0.849, 1.451, 16.944], [8.155, 2.074, 16.596], [3.043, 4.924, 18.317], [9.659, 4.673, 19.942], [2.742, 6.626, 23.94], [4.491, 0.229, 24.365], [4.878, -0.202, 15.435], [7.88, 3.959, 20.763], [9.741, -0.097, 22.553], [2.357, 1.9, 18.361], [8.376, 3.749, 18.411], [4.492, 5.479, 24.365], [4.443, 6.427, 18.129], [6.24, 7.875, 22.357], [9.74, 2.626, 22.359], [7.339, 1.621, 19.055], [2.934, 8.333, 20.304], [3.236, 9.939, 14.523], [6.243, 6.624, 23.94], [0.132, 6.429, 19.444], [8.372, 6.457, 20.346], [4.487, 2.67, 24.314], [7.988, 2.671, 24.315], [2.65, -0.752, 18.923], [6.242, -0.098, 22.553], [0.959, 8.844, 20.732], [7.994, 5.479, 24.366], [4.491, 9.289, 22.84], [4.411, 3.55, 20.376], [6.194, 8.241, 18.756], [2.741, 2.626, 22.355], [2.463, 3.534, 19.591], [6.345, -0.418, 19.542], [0.99, 9.29, 22.838], [3.9, 3.442, 15.605], [4.491, 4.04, 22.841], [4.491, 7.92, 24.314], [7.99, 9.29, 22.84], [6.241, 2.624, 22.357], [2.437, 7.278, 18.614], [1.101, 5.83, 17.699], [0.989, 7.92, 24.311], [4.38, 6.872, 20.214], [-0.67, 1.661, 18.412], [2.742, 7.874, 22.356], [9.742, 1.375, 23.941], [9.695, 8.051, 20.174], [0.99, 4.04, 22.841], [0.99, 5.479, 24.365], [9.516, 8.846, 18.264], [5.474, 3.207, 17.618], [8.565, 2.035, 13.688], [6.374, 3.581, 15.268], [3.391, 0.529, 18.012], [2.414, 8.696, 17.432], [7.959, 6.444, 14.888], [7.586, 7.905, 14.996], [8.937, 9.516, 17.017], [4.718, -1.015, 20.668], [8.023, 2.969, 15.034], [8.443, 2.244, 18.076], [6.352, 8.068, 15.804], [9.798, 5.913, 16.827], [5.541, 9.364, 16.728], [5.241, 3.892, 16.239], [5.087, 0.156, 18.07], [2.366, -0.094, 16.629], [0.955, 4.066, 20.802], [1.166, 7.822, 16.541], [9.187, 4.244, 14.899], [0.63, 2.814, 13.262], [0.955, 3.078, 16.03], [9.942, 0.009, 16.439], [2.023, 5.651, 15.675]]}, "run_times": ["melt and quench of 2 cells with the learned potential PET-MAD, 64 runs (168 atoms): 2,604 to 7,128 s each on 4 vCPUs (AMD EPYC, Intel Xeon).", "r²SCAN relaxation, 127 runs (168 atoms): 114 to 1,436 s each on 16 vCPUs (AMD EPYC, Intel Xeon).", "HSE06 single point, 4 runs (168 atoms): 409 to 771 s each on 16 vCPUs (AMD EPYC, Intel Xeon)."]}